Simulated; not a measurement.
{"formula": "Ca2PdGe2", "space_group": "C2/m", "property": "plasma frequency and Fermi velocity", "method": {"name": "r²SCAN", "program": "The DFT code and BoltzTraP2 26.3.1", "known_error": "In our tests on 28 metals, its plasma frequencies missed the measured ones by 13% in the median and were mostly too high, most of all in the magnets Fe and FeSn, at 1.7 and 2.6 times the measured."}, "notes": ["BoltzTraP2 interpolated the bands from 257 irreducible k-points. The sums over the Fermi surface are at 300 K, without spin–orbit coupling. The plasma frequency is Drude's, unscreened. All electrons are taken to have one mean free path λ, which isn't calculated. Correlations that make electrons heavier are left out."], "structure": {"cell": {"a": 10.666, "b": 4.404, "c": 10.535, "beta": 118.25}, "sites": [["Ca", "4i", 0.0084, 0, 0.3267], ["Ca", "4i", 0.1886, 0, 0.1107], ["Pd", "4i", 0.2722, 0, 0.6453], ["Ge", "4i", 0.3604, 0, 0.4427], ["Ge", "4i", 0.4851, 0, 0.113]], "relaxed_in": "r²SCAN", "starting_structure": "a calculated one from the Open Quantum Materials Database"}, "values": {"plasma_frequency_eV": 3.28, "rms_fermi_velocity_1e5_m_per_s": 5.06, "resistivity_times_mean_free_path_1e-16_ohm_m2": 24.7, "lowest_plasma_frequency_eV": 1.98, "highest_plasma_frequency_eV": 4.22, "resistivity_times_mean_free_path_along_best_axis_1e-16_ohm_m2": 15.4, "resistivity_times_mean_free_path_along_worst_axis_1e-16_ohm_m2": 61.0}, "ground_state": {"method": "r²SCAN", "program": "dft", "energy_above_hull_meV_per_atom": 4, "magnetic_order": "none"}, "notes_on_the_results": {"notes": ["The plasma frequency is 4.22 eV along b, 3.26 normal to the bc plane and 1.98 along c, with a root mean square of 3.28. On their own k-mesh, these sums have 0.35 states per eV and atom at the Fermi level.", "The resistivity times λ is 15.4 × 10⁻¹⁶ Ω m² along b, 24.9 at 3° from the normal to the bc plane and 61.0 at 3° from c, with a harmonic mean of 24.7."]}, "run_times": {"this_property": ["r²SCAN single point with band energies, 3 runs (10 atoms, 240 k-points): from 15 s (bands at 128 k-points) to 24 s (bands at 257 k-points) on 16 vCPUs (AMD EPYC), summing to 59 s.", "BoltzTraP2, band interpolation and Boltzmann transport, 2 runs (10 atoms, 5 bands): 4 s (128 irreducible k-points) and 4 s (257 irreducible k-points) on 4 vCPUs (AMD EPYC).", "Together these used 16 vCPU-minutes."]}}